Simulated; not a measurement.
{"formula": "CrO(SO4)", "space_group": "Pnma", "property": "altermagnetism and spin splitting", "method": {"name": "r²SCAN+U (U = 1 eV on Cr)", "program": "dft", "known_error": "Its classing of a given order agreed with a second analysis for all 137 antiferromagnets in our tests, so it is as sure as the calculated order and structure."}, "notes": ["These values belong to the calculated collinear order, which may well not be the real one, and another order would have others.", "The remaining notes are on the crystal's structure and ground state.", "r²SCAN+U can choose the wrong magnetic order, or give one to a crystal that really has none."], "caution": "The crystal's structure or ground state is in some doubt; see the notes after the results.", "structure": {"cell": {"a": 6.927, "b": 6.264, "c": 7.217}, "sites": [["Cr", "4c", 0.126, 0.25, 0.2449], ["S", "4c", 0.3725, 0.25, 0.6292], ["O", "4c", 0.0528, 0.25, 0.9828], ["O", "4c", 0.1981, 0.25, 0.5127], ["O", "4c", 0.377, 0.25, 0.1925], ["O", "8d", 0.1267, 0.5647, 0.2542]], "relaxed_in": "r²SCAN+U (U = 1 eV on Cr)", "starting_structure": "a guess, made by putting other elements into another crystal's structure, and relaxing or resizing it with learned potentials"}, "values": {"is_altermagnet": false}, "ground_state": {"method": "r²SCAN+U", "program": "dft", "energy_above_hull_meV_per_atom": 63, "magnetic_order": "antiferromagnetic", "kind_of_order_is_decided_in_this_method": false}, "notes_on_the_results": {"notes": ["In the calculated order, spins are parallel out to 3.46 Å, and opposed in half of the Cr–Cr pairs at 5.04 Å and in half at 5.08 Å. The real crystal's pattern can be another.", "It isn't an altermagnet, since a translation takes one spin's atoms to the other's, which makes the two spins' bands the same at every k-point. Of the orders that were searched, the best altermagnet lies 315 meV per Cr higher. That compares the best order of each sort on the structure and k-points of the search's rougher runs, and so leaves out what each gains by relaxing.", "The remaining notes are on the crystal's structure and ground state.", "The magnetic order is undecided, since the lowest states are too close to rank with confidence.", "The crystal comes out as a metal with its U, which suits insulators: a U favours moments, and an order of charges or orbitals that would open a gap can be missed."]}}